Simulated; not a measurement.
{"formula": "AuV2S4", "space_group": "Imm2", "property": "surface energy and band edges", "of": {"face": "(0 1 1)", "terminations": ["half a plane of S, with V at 1.25 Å beneath it as cut", "half a plane of S, with S at 1.02 Å, V at 1.40 Å and Au at 1.84 Å beneath it as cut"]}, "method": {"name": "r²SCAN on a slab", "program": "dft"}, "notes": ["The cut leaves half of one plane on each side, and a face that ends in a whole plane can have very different values.", "The cut breaks 9.7 V–S (2.34 to 2.38 Å) bonds per nm², besides 7.8 V–V (3.21 to 3.28 Å) contacts, for the two new faces together.", "The slab's two sides differ, so its energy and stress are their means, and any pair of numbers is in the order of the terminations.", "The slab is bare and stoichiometric. A learned potential (PET-OMat) chose its cut and starting positions, from which r²SCAN relaxed it, with its middle held.", "The values leave out spin–orbit coupling.", "The remaining notes are on the crystal's structure and ground state.", "r²SCAN can choose the wrong magnetic order, or give one to a crystal that really has none."], "caution": "Some of these results are doubtful; see the notes after them.", "values": {"mean_surface_energy_J_per_m2": null, "ionisation_energy_eV": null, "electron_affinity_eV": null}, "structure": {"cell": {"a": 3.229, "b": 14.921, "c": 5.631}, "sites": [["Au", "2a", 0, 0, 0], ["V", "4d", 0, 0.2499, 0.3329], ["S", "4d", 0, 0.1535, 1.0008], ["S", "4d", 0, 0.3463, 1.0007]], "relaxed_in": "r²SCAN", "starting_structure": "a calculated one, made by putting other elements into a structure from the Materials Project or the Crystallography Open Database and relaxing it with the learned potential PET-OMat", "slab": {"atoms": 84, "thickness_A": 15.8, "surface_cell": {"a": 3.23, "b": 31.9, "gamma": 90.0}}}, "ground_state": {"method": "r²SCAN", "program": "dft", "energy_above_hull_meV_per_atom": 27, "magnetic_order": "antiferromagnetic"}, "notes_on_the_results": {"notes": ["The slab, or the cell that it's set against, may not have kept the crystal's state of spins and orbitals. So its figures are unreliable, and none is given as a value.", "The remaining notes are on the crystal's structure and ground state.", "In its magnetic order, a distortion shifts atoms by up to 0.02 Å, which is averaged out in the structure that is given.", "The ground state's band edges weren't searched for again with spin–orbit coupling, so its gap with that may be too wide.", "Calculated moments can open a gap as narrow as this crystal's in one that is really a metal, as r²SCAN's do in TaSe₂, though a real gap may also be wider."], "on_the_method": {"known_error": "None applies, since it gives no value."}}, "run_times": {"this_property": ["The learned potential PET-OMat, first guess at the structure, which DFT may not use (28 atoms): 11 s on 4 vCPUs (AMD EPYC).", "The learned potential PET-OMat, screening and relaxations of candidate slabs, 5 runs: from 50 s (at most 96 atoms, 1 face) to 4.6 min (at most 200 atoms, 9 faces) on 16 vCPUs, summing to 13 min.", "r²SCAN single point, 26 runs (spin-polarised): from 39 s (28 atoms, 27 k-points, cell with vacuum) to 31 min (84 atoms, 34 k-points, cell with vacuum) on 16 vCPUs (Intel Xeon), summing to 3.6 h.", "r²SCAN single point (28 atoms, 10 k-points, spin-polarised, cell with vacuum): 3.2 min on 4 vCPUs (Intel Xeon).", "r²SCAN single point, 4 runs (140 atoms, 34 k-points, spin-polarised, cell with vacuum): 25 to 34 min each on 32 vCPUs (Intel Xeon), summing to 1.9 h.", "r²SCAN relaxation in a fixed cell, 13 runs (spin-polarised, cell with vacuum): from 51 s (28 atoms, 14 k-points, 5 steps) to 26 min (84 atoms, 12 k-points, 7 steps) on 16 vCPUs (Intel Xeon), summing to 2.0 h.", "r²SCAN relaxation in a fixed cell, 3 runs (spin-polarised, cell with vacuum): from 9.4 min (140 atoms, 12 k-points, 5 steps) to 22 min (84 atoms, 24 k-points, 11 steps) on 32 vCPUs (Intel Xeon), summing to 52 min.", "r²SCAN single point with band energies, 4 runs (spin-polarised): from 28 s (28 atoms, 24 k-points, bands at 1 k-point) to 10 min (56 atoms, 85 k-points, bands at 23 k-points, cell with vacuum) on 16 vCPUs (Intel Xeon), summing to 16 min.", "r²SCAN single point with band energies (140 atoms, 34 k-points, bands at 16 k-points, spin-polarised, cell with vacuum): 30 min on 32 vCPUs (Intel Xeon).", "HSE06 single point with band energies, 2 runs (28 atoms, 24 k-points, bands at 6 k-points, spin-polarised): 3.3 to 4.3 min each on 32 vCPUs (Intel Xeon).", "PBEsol+U single point, 4 runs (28 atoms, 6 k-points, spin-polarised): 28 to 53 s each on 4 vCPUs (AMD EPYC), summing to 2.7 min.", "PBEsol+U search for the lowest filling of the orbitals (28 atoms, 6 k-points, spin-polarised, light settings): 12 min on 4 vCPUs (AMD EPYC).", "HSE06 single point, 3 runs (spin-polarised, cell with vacuum): from 4.0 min (28 atoms, 14 k-points) to 22 min (56 atoms, 7 k-points) on 16 vCPUs (Intel Xeon), summing to 32 min.", "HSE06 single point (84 atoms, 7 k-points, spin-polarised, cell with vacuum): 53 min on 32 vCPUs (Intel Xeon).", "HSE06 single point, with its SCF unconverged, 2 runs (84 atoms, 7 k-points, spin-polarised, cell with vacuum): 72 min to 1.7 h each on 32 vCPUs (Intel Xeon).", "Together these used 336 vCPU-hours.", "These runs were for 6 cuts of its faces together."]}}